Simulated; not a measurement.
{"material": "Os(0001) on NiSi(210) (MnP structure)", "family": "metal films on ceramics with which they would react", "design": {"metal": "Os(0001)", "substrate": "NiSi(210)"}, "interface": "Os(0001) on NiSi(210) (MnP structure)", "metal_structure": "hcp", "model": "A clean film on a clean face, at 0 K. It is strained to a common cell with at least six of its atoms to a layer, and never to a smaller one or a multiple of that, even where the two lattices match, so it usually meets the face at many different sites. The work of adhesion is the work to part them, or twice the metal's surface energy if that is less. The contact angle follows from it by the Young–Dupré equation.", "method": "r²SCAN+rVV10 with PAW at 450 eV, in the DFT code. The learned potential PET-MAD searched for the face's reconstruction and the film's placing, and DFT relaxed the lowest that it found, with the ceramic's lower half held and the film's outer layers rigid. There is no dipole correction. Each material's crystal and surface energy, and an insulator's band edges, were calculated once beforehand, and aren't among this design's timed runs.", "check_against_measurements": {"summary": "This method failed its check. On 45 pairs that would react, changes in the work of adhesion were 1.3 J/m² from those of liquid drops, mostly read at second hand, where 0.45 was allowed and predicting none gives 0.94. Under half of the large changes had the right sign. The drops' works were divided by 0.78, for temperature. A real drop lies on the products of its reaction, while this film lies on the unreacted crystal. The angle was not scored, and the height and any barrier are unchecked.", "properties": {}}, "work_of_adhesion_J_per_m2": 4.18, "work_to_part_J_per_m2": 4.18, "work_to_part_before_sides_relax_J_per_m2": 4.86, "work_to_part_by_PET_MAD_J_per_m2": 3.4, "given_back_as_sides_relax_J_per_m2": {"film": 0.16, "ceramic": 0.52}, "contact_angle_degrees": 81, "metal_surface_energy_J_per_m2": 3.64, "ceramic_surface_energy_mean_of_both_faces_J_per_m2": 2.23, "first_layer_above_highest_ceramic_atom_angstrom": 1.78, "first_layer_to_nearest_ceramic_atom": {"Os–Si": {"least_angstrom": 2.34, "mean_angstrom": 2.5, "film_atoms": 14, "film_atoms_near_the_least": 12, "near_means_within_angstrom": 0.35}, "Os–Ni": {"least_angstrom": 2.42, "mean_angstrom": 2.69, "film_atoms": 14, "film_atoms_near_the_least": 11, "near_means_within_angstrom": 0.35}}, "in_the_top_angstrom_of_a_cell_of_the_bare_face": "2 Si and 2 Ni", "area_angstrom2": 93.3, "film_principal_strains": [0.0585, -0.0253], "angle_as_laid_between_film_shortest_in_plane_bond_and_face_shortest_repeat_degrees": 0.0, "k_mesh": [5, 2, 1], "crystals": ["NiSi is indexed in Pnma, with a = 5.106 Å, b = 3.337 Å, c = 5.549 Å, as DFT relaxed it. It started from the Crystallography Open Database's entry 2300558, which PET-MAD relaxed first."], "structure_relaxed_by_PET_MAD": {"cell_angstrom": [[0.0, 5.549, 0.0], [-16.806, 0.0, 0.0], [0.0, 0.0, 28.655]], "elements": ["Si", "Si", "Si", "Si", "Ni", "Ni", "Ni", "Ni", "Ni", "Ni", "Ni", "Ni", "Si", "Si", "Si", "Si", "Si", "Si", "Si", "Si", "Ni", "Ni", "Ni", "Ni", "Ni", "Ni", "Ni", "Ni", "Si", "Si", "Si", "Si", "Si", "Si", "Si", "Si", "Ni", "Ni", "Ni", "Ni", "Ni", "Ni", "Ni", "Ni", "Si", "Si", "Si", "Si", "Si", "Si", "Si", "Si", "Ni", "Ni", "Ni", "Ni", "Ni", "Ni", "Ni", "Ni", "Si", "Si", "Si", "Si", "Si", "Si", "Si", "Si", "Ni", "Ni", "Ni", "Ni", "Ni", "Ni", "Ni", "Ni", "Si", "Si", "Si", "Si", "Os", "Os", "Os", "Os", "Os", "Os", "Os", "Os", "Os", "Os", "Os", "Os", "Os", "Os", "Os", "Os", "Os", "Os", "Os", "Os", "Os", "Os", "Os", "Os", "Os", "Os", "Os", "Os", "Os", "Os", "Os", "Os", "Os", "Os", "Os", "Os", "Os", "Os", "Os", "Os", "Os", "Os", "Os", "Os", "Os", "Os", "Os", "Os", "Os", "Os", "Os", "Os", "Os", "Os", "Os", "Os"], "positions_angstrom": [[-2.655, 2.029, 5.5], [-11.058, 2.029, 5.5], [-6.857, 0.744, 5.5], [-15.26, 0.744, 5.5], [-4.656, 1.026, 5.808], [-13.059, 1.026, 5.808], [-0.455, 1.747, 5.809], [-8.858, 1.747, 5.809], [-5.926, 4.63, 6.818], [-14.329, 4.63, 6.818], [-1.725, 3.692, 6.818], [-10.128, 3.692, 6.818], [-7.805, 3.372, 6.86], [-16.208, 3.372, 6.86], [-3.604, 4.95, 6.86], [-12.006, 4.95, 6.86], [-5.48, 2.402, 7.312], [-13.883, 2.402, 7.312], [-1.278, 0.37, 7.312], [-9.682, 0.37, 7.312], [-7.364, 1.062, 7.772], [-15.767, 1.062, 7.772], [-3.162, 1.711, 7.771], [-11.566, 1.711, 7.771], [-0.192, 4.503, 8.78], [-8.595, 4.503, 8.78], [-4.393, 3.82, 8.78], [-12.796, 3.82, 8.78], [-2.095, 3.237, 9.03], [-10.498, 3.237, 9.03], [-6.296, 5.085, 9.03], [-14.699, 5.085, 9.03], [-8.058, 2.309, 9.457], [-16.462, 2.309, 9.457], [-3.857, 0.465, 9.457], [-12.26, 0.465, 9.457], [-1.559, 1.045, 9.715], [-9.962, 1.045, 9.715], [-5.76, 1.729, 9.715], [-14.164, 1.729, 9.715], [-2.795, 4.506, 10.744], [-11.215, 4.516, 10.811], [-7.003, 3.813, 10.791], [-15.427, 3.818, 10.824], [-4.715, 3.23, 11.089], [-13.105, 3.21, 11.06], [-0.506, 5.113, 11.061], [-8.913, 5.091, 11.036], [-2.343, 2.269, 11.506], [-10.71, 2.326, 11.485], [-6.531, 0.495, 11.534], [-14.913, 0.544, 11.556], [-4.242, 1.045, 11.676], [-12.58, 1.054, 11.711], [-0.053, 1.732, 11.801], [-8.468, 1.678, 11.809], [-5.479, 4.516, 12.87], [-13.774, 4.581, 12.713], [-1.298, 3.812, 12.775], [-9.597, 3.836, 12.781], [-7.318, 3.15, 12.983], [-15.548, 3.108, 13.072], [-3.167, 5.137, 12.898], [-11.482, 5.166, 13.095], [-5.388, 2.847, 14.685], [-13.198, 1.659, 14.478], [-0.858, 0.412, 13.626], [-9.106, 0.563, 14.001], [-6.82, 1.096, 13.793], [-15.34, 0.994, 13.928], [-3.015, 1.191, 14.529], [-10.981, 1.754, 13.723], [-7.795, 4.437, 14.678], [-16.567, 4.308, 14.641], [-3.206, 3.866, 14.67], [-12.25, 3.681, 14.582], [-1.183, 2.593, 14.771], [-9.993, 3.517, 14.96], [-5.209, 5.565, 14.87], [-14.289, 4.697, 14.905], [-13.445, 3.452, 16.8], [-13.471, 6.274, 16.721], [-15.895, 5.199, 16.79], [-18.293, 3.977, 16.737], [-15.923, 8.015, 16.607], [-18.245, 6.648, 16.708], [-20.583, 5.472, 16.736], [-23.044, 4.253, 16.706], [-20.674, 8.22, 16.739], [-23.109, 7.073, 16.653], [-25.512, 5.921, 16.665], [-27.955, 4.816, 16.704], [-25.36, 8.603, 16.763], [-27.894, 7.488, 16.596], [-12.654, 4.862, 18.858], [-12.612, 7.596, 18.85], [-15.078, 6.548, 18.852], [-17.463, 5.285, 18.877], [-15.104, 3.723, 18.836], [-17.449, 8.046, 18.795], [-19.843, 6.843, 18.849], [-22.264, 5.662, 18.814], [-19.872, 4.064, 18.862], [-22.276, 8.417, 18.826], [-24.644, 7.189, 18.846], [-27.083, 6.11, 18.816], [-24.662, 4.478, 18.838], [-27.088, 8.861, 18.785], [-13.466, 3.536, 21.0], [-13.466, 6.311, 21.0], [-15.867, 5.122, 21.0], [-18.268, 3.933, 21.0], [-15.867, 7.896, 21.0], [-18.268, 6.707, 21.0], [-20.668, 5.518, 21.0], [-23.069, 4.329, 21.0], [-20.668, 8.292, 21.0], [-23.069, 7.103, 21.0], [-25.47, 5.914, 21.0], [-27.871, 4.725, 21.0], [-25.47, 8.689, 21.0], [-27.871, 7.5, 21.0], [-12.666, 4.857, 23.155], [-12.666, 7.632, 23.155], [-15.066, 6.443, 23.155], [-17.467, 5.254, 23.155], [-15.066, 3.668, 23.155], [-17.467, 8.028, 23.155], [-19.868, 6.839, 23.155], [-22.269, 5.65, 23.155], [-19.868, 4.065, 23.155], [-22.269, 8.424, 23.155], [-24.67, 7.236, 23.155], [-27.071, 6.046, 23.155], [-24.67, 4.461, 23.155], [-27.071, 8.821, 23.155]]}, "structure_relaxed_by_DFT": {"cell_angstrom": [[0.0, 5.549, 0.0], [-16.806, 0.0, 0.0], [0.0, 0.0, 28.655]], "elements": ["Si", "Si", "Si", "Si", "Ni", "Ni", "Ni", "Ni", "Ni", "Ni", "Ni", "Ni", "Si", "Si", "Si", "Si", "Si", "Si", "Si", "Si", "Ni", "Ni", "Ni", "Ni", "Ni", "Ni", "Ni", "Ni", "Si", "Si", "Si", "Si", "Si", "Si", "Si", "Si", "Ni", "Ni", "Ni", "Ni", "Ni", "Ni", "Ni", "Ni", "Si", "Si", "Si", "Si", "Si", "Si", "Si", "Si", "Ni", "Ni", "Ni", "Ni", "Ni", "Ni", "Ni", "Ni", "Si", "Si", "Si", "Si", "Si", "Si", "Si", "Si", "Ni", "Ni", "Ni", "Ni", "Ni", "Ni", "Ni", "Ni", "Si", "Si", "Si", "Si", "Os", "Os", "Os", "Os", "Os", "Os", "Os", "Os", "Os", "Os", "Os", "Os", "Os", "Os", "Os", "Os", "Os", "Os", "Os", "Os", "Os", "Os", "Os", "Os", "Os", "Os", "Os", "Os", "Os", "Os", "Os", "Os", "Os", "Os", "Os", "Os", "Os", "Os", "Os", "Os", "Os", "Os", "Os", "Os", "Os", "Os", "Os", "Os", "Os", "Os", "Os", "Os", "Os", "Os", "Os", "Os"], "positions_angstrom": [[-2.655, 2.029, 5.5], [-11.058, 2.029, 5.5], [-6.857, 0.744, 5.5], [-15.26, 0.744, 5.5], [-4.656, 1.026, 5.808], [-13.059, 1.026, 5.808], [-0.455, 1.747, 5.809], [-8.858, 1.747, 5.809], [-5.926, 4.63, 6.818], [-14.329, 4.63, 6.818], [-1.725, 3.692, 6.818], [-10.128, 3.692, 6.818], [-7.805, 3.372, 6.86], [-16.208, 3.372, 6.86], [-3.604, 4.95, 6.86], [-12.006, 4.95, 6.86], [-5.48, 2.402, 7.312], [-13.883, 2.402, 7.312], [-1.278, 0.37, 7.312], [-9.682, 0.37, 7.312], [-7.364, 1.062, 7.772], [-15.767, 1.062, 7.772], [-3.162, 1.711, 7.771], [-11.566, 1.711, 7.771], [-0.192, 4.503, 8.78], [-8.595, 4.503, 8.78], [-4.393, 3.82, 8.78], [-12.796, 3.82, 8.78], [-2.095, 3.237, 9.03], [-10.498, 3.237, 9.03], [-6.296, 5.085, 9.03], [-14.699, 5.085, 9.03], [-8.058, 2.309, 9.457], [-16.462, 2.309, 9.457], [-3.857, 0.465, 9.457], [-12.26, 0.465, 9.457], [-1.559, 1.045, 9.715], [-9.962, 1.045, 9.715], [-5.76, 1.729, 9.715], [-14.164, 1.729, 9.715], [-2.785, 4.499, 10.727], [-11.206, 4.52, 10.792], [-7.008, 3.809, 10.772], [-15.409, 3.812, 10.822], [-4.712, 3.23, 11.082], [-13.096, 3.204, 11.04], [-0.483, 5.126, 11.043], [-8.897, 5.116, 11.008], [-2.35, 2.264, 11.542], [-10.724, 2.321, 11.468], [-6.532, 0.495, 11.521], [-14.908, 0.519, 11.566], [-4.252, 1.049, 11.676], [-12.611, 1.06, 11.741], [-0.035, 1.737, 11.788], [-8.475, 1.681, 11.81], [-5.463, 4.53, 12.838], [-13.755, 4.542, 12.707], [-1.277, 3.833, 12.729], [-9.545, 3.829, 12.715], [-7.276, 3.147, 12.939], [-15.547, 3.086, 13.067], [-3.14, 5.14, 12.868], [-11.431, 5.17, 13.077], [-5.489, 2.895, 14.68], [-13.108, 1.686, 14.49], [-0.823, 0.432, 13.608], [-9.086, 0.515, 13.92], [-6.799, 1.096, 13.759], [-15.28, 0.968, 13.956], [-2.956, 1.18, 14.472], [-10.929, 1.766, 13.671], [-7.746, 4.435, 14.621], [-16.57, 4.3, 14.613], [-3.351, 3.851, 14.588], [-12.189, 3.695, 14.563], [-1.274, 2.672, 14.735], [-9.949, 3.541, 14.882], [-5.185, 5.586, 14.826], [-14.309, 4.624, 14.885], [-13.401, 3.473, 16.751], [-13.499, 6.268, 16.663], [-15.952, 5.286, 16.734], [-18.316, 4.015, 16.702], [-15.928, 8.044, 16.522], [-18.256, 6.688, 16.664], [-20.585, 5.503, 16.71], [-23.074, 4.309, 16.679], [-20.687, 8.253, 16.707], [-23.106, 7.092, 16.62], [-25.493, 5.926, 16.604], [-27.936, 4.798, 16.671], [-25.385, 8.65, 16.728], [-27.942, 7.555, 16.549], [-12.654, 4.881, 18.8], [-12.638, 7.619, 18.797], [-15.099, 6.573, 18.793], [-17.466, 5.309, 18.817], [-15.101, 3.738, 18.764], [-17.447, 8.082, 18.75], [-19.852, 6.876, 18.792], [-22.259, 5.692, 18.776], [-19.885, 4.082, 18.802], [-22.278, 8.445, 18.774], [-24.662, 7.232, 18.781], [-27.081, 6.116, 18.748], [-24.682, 4.516, 18.787], [-27.092, 8.873, 18.744], [-13.474, 3.557, 20.895], [-13.474, 6.331, 20.895], [-15.874, 5.142, 20.895], [-18.275, 3.953, 20.895], [-15.874, 7.917, 20.895], [-18.275, 6.728, 20.895], [-20.676, 5.539, 20.895], [-23.077, 4.35, 20.895], [-20.676, 8.313, 20.895], [-23.077, 7.124, 20.895], [-25.478, 5.935, 20.895], [-27.879, 4.746, 20.895], [-25.478, 8.71, 20.895], [-27.879, 7.52, 20.895], [-12.673, 4.878, 23.051], [-12.673, 7.653, 23.051], [-15.074, 6.464, 23.051], [-17.475, 5.274, 23.051], [-15.074, 3.689, 23.051], [-17.475, 8.049, 23.051], [-19.876, 6.86, 23.051], [-22.277, 5.671, 23.051], [-19.876, 4.085, 23.051], [-22.277, 8.445, 23.051], [-24.678, 7.256, 23.051], [-27.078, 6.067, 23.051], [-24.678, 4.482, 23.051], [-27.078, 8.842, 23.051]]}, "notes_on_the_results": {"warnings": ["By PET-MAD's energies of known phases, these two would react, by 0.08 eV an atom. This is their contact before any new phase has grown."]}, "run_times": ["search of a film's placings with PET-MAD (136 atoms): 208 s on 16 vCPUs (AMD EPYC).", "r²SCAN+rVV10 relaxation of a slab, 6 runs (56 to 136 atoms): 55 to 2,992 s each on 16 vCPUs (AMD EPYC, Intel Xeon)."]}